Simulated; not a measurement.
{"formula": "V2NiPt5", "space_group": "Pbam", "property": "orbital make-up of the electronic states", "method": {"name": "r²SCAN, with Löwdin's projections of the states", "program": "our DFT code", "known_error": "In our tests on 61 crystals, our DFT code and VASP agreed within 0.05 eV on a centre and 1 point on a share nine times in ten, but another choice of orbitals often changes a share by 10 to 60% of itself, and typically moves a centre by 0.1 eV, or by 0.3 for an early metal's d and 0.7 for a metal's p."}, "notes": ["Our DFT code projects the states on free atoms' orbitals, made orthogonal by Löwdin's method, and our own script averages over energy, so counts and shares are approximate.", "A shell's centre is the mean energy of the middle 80% of its filled states, over all its element's atoms, and its marks are the means around their 10% and 90% points. Its count includes its share of the bonds, so a formally empty shell has one too.", "Energies are from the Fermi level, and states are counted down to −12 eV, or −17 for V 3d. A shell may have gaps between its marks, so its centre is a mean and needn't be a level. Weight in a distant band can pull a mark far out, and the centre too.", "Densities of states are of both spins, and are converged to about 5%, except beside narrow peaks and in dips. Those at the Fermi level are averaged over about 0.1 eV, so beside a steep edge they take in its tail.", "The rest of the states lies in shells that aren't named, such as most elements' outer s, or in no orbital, as between the atoms. Most metals' empty p shells aren't projected on, so their neighbours' counts and shares take in part of that weight.", "These states are calculated without spin–orbit coupling, which would split Pt 5d.", "The remaining notes are on the crystal's structure and ground state.", "r²SCAN can give a metal moments that are too large, or that the real one lacks, and can choose the wrong order."], "values": {"filled_shells": {"V 3d": {"electrons_per_atom": 3.8, "centre_eV": -2.25, "lower_mark_eV": -5.7, "upper_mark_eV": -0.2}, "Ni 3d": {"electrons_per_atom": 8.8, "centre_eV": -2.01, "lower_mark_eV": -4.2, "upper_mark_eV": -0.7}, "Pt 5d": {"electrons_per_atom": 8.9, "centre_eV": -4.01, "lower_mark_eV": -6.3, "upper_mark_eV": -1.4}}, "states_at_the_fermi_level_per_eV_per_atom": 0.92, "mean_states_per_eV_per_atom_in_ranges_from_the_fermi_level": {"−1.5 to 0 eV": 0.97, "−0.3 to 0 eV": 0.88, "0 to 0.3 eV": 0.85, "0 to 1.5 eV": 0.91}, "shares_at_the_fermi_level_percent": {"V 3d": 45, "Pt 5d": 36, "Ni 3d": 15, "the rest": 4}, "states_at_the_fermi_level_per_eV_per_atom_of_its_element": {"V 3d": 1.63, "Ni 3d": 1.13, "Pt 5d": 0.53}}, "structure": {"cell": {"a": 5.439, "b": 10.853, "c": 3.866}, "sites": [["V", "4g", 0.2439, 0.3749, 0], ["Ni", "2b", 0, 0, 0.5], ["Pt", "2d", 0, 0.5, 0.5], ["Pt", "4g", 0.2337, 0.1178, 0], ["Pt", "4h", 0.0126, 0.7538, 0.5]], "relaxed_in": "r²SCAN", "starting_structure": "a calculated one from the Alexandria database"}, "ground_state": {"method": "r²SCAN", "program": "our DFT code", "energy_above_hull_meV_per_atom": 26, "magnetic_order": "ferrimagnetic"}, "notes_on_the_results": {"notes": ["Within 1.5 eV of the Fermi level the density of states, per eV and atom and averaged over about 0.1 eV, is highest (1.43) at −1.45 eV. Within 1.5 eV of the Fermi level it is lowest (0.64) at +0.50 eV."]}, "run_times": {"this_property": ["Our DFT code, r²SCAN single point with density of states (16 atoms, 252 k-points, 1,224-point k-mesh for the density of states, spin-polarised): 2.8 min on 16 vCPUs (Intel Xeon)."]}}